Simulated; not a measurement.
{"formula": "ThZr2Sn", "space_group": "Cmcm", "property": "Mössbauer parameters", "of": {"nucleus": "119Sn"}, "method": {"name": "r²SCAN", "program": "dft", "known_error": "In our tests its isomer shifts missed 27 measured ones by 0.12 mm/s on average, and its splittings were typically a quarter off, and too large for tin(II)."}, "notes": ["The parameters are for atoms at rest. Velocities are for the γ ray of 23.87 keV. The splitting has the sign of eQVzz, for the excited level's tabulated quadrupole moment Q of −132 mb (Stone, IAEA, INDC(NDS)-0833, 2021).", "The isomer shift is against CaSnO₃ or SnO₂, from the density at the nucleus by a straight line that is fitted to the measured shifts of 27 sites. How well it ranks similar crystals hasn't been tested.", "Spin–orbit coupling is left out, which can move the gradients at and beside Th and Sn. In our tests it moved some heavy elements' by next to nothing, and Bi's in Bi₂Se₃ by over half."], "structure": {"cell": {"a": 4.411, "b": 22.021, "c": 4.419}, "sites": [["Th", "4c", 0, 0.1952, 0.25], ["Zr", "4c", 0, 0.5511, 0.25], ["Zr", "4c", 0, 0.9485, 0.25], ["Sn", "4c", 0, 0.3465, 0.25]], "relaxed_in": "r²SCAN", "starting_structure": "a calculated one from the Alexandria database"}, "values": {"sites": {"Sn": {"isomer_shift_mm_per_s": 1.74, "quadrupole_splitting_mm_per_s": 0.01, "Vzz_1e21_V_per_m2": -0.145, "asymmetry": 0.75, "Vzz_axis": "along b (towards a neighbouring Th)"}}}, "ground_state": {"method": "r²SCAN", "program": "dft", "energy_above_hull_meV_per_atom": 0, "magnetic_order": "none"}, "notes_on_the_results": {"notes": ["By Löwdin's projections, Sn's valence shell holds 1.33 s and 3.19 p electrons, of which the p orbital along the axis of Vzz holds 1.09 electrons, and the two across it 1.05 each on average. These counts move charge from anions to cations, so they compare only between sites with like neighbours, and to about 0.03 electron. In our tests an imbalance of under 0.2 electron followed the gradient poorly. In a few test crystals an s electron was worth about +3.6 mm/s of shift, and a p electron −0.4."]}, "run_times": {"this_property": ["r²SCAN single point with electric field gradients, 2 runs (8 atoms): 21 s (800 k-points) and 1.7 min (1,980 k-points) on 16 vCPUs (Intel Xeon).", "r²SCAN single point (8 atoms, 480 k-points): 44 s on 4 vCPUs (Intel Xeon).", "Together these used 36 vCPU-minutes."]}}